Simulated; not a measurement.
{"formula": "Mn3Co", "space_group": "Cmcm", "property": "electron–phonon coupling and superconductivity", "method": {"name": "An attempt at harmonic phonons and their coupling to the electrons by linear response in r²SCAN, without spin–orbit coupling, and then at the isotropic Eliashberg equations, with an assumed μ* of 0.13, the conventional value (arXiv:cond-mat/9604124), which we take at the phonons' root mean square energy", "program": "dft", "known_error": "In our tests on 39 superconductors it gave 0.3 to 5.5 times the measured transition temperature, and typically 1.3 times, on 20 its λ was typically 1.5 times the value inferred from experiment, and a few metals that hardly superconduct, or don't, got transitions of up to 12 K."}, "notes": ["The remaining notes are on the crystal's structure and ground state.", "r²SCAN puts the magnetic metals Cr, Fe and Co too low in energy beside many of their compounds, so one that has been made can seem unstable, most of all where that element is among its competing phases.", "A non-collinear magnetic order, of which none was calculated, may be lower.", "r²SCAN can give a metal moments that are too large, or that the real one lacks, and can choose the wrong order.", "r²SCAN's large moments on Mn made several metals' volumes over 5% too large in our tests."], "caution": "Some of these results are doubtful; see the notes after them.", "structure": {"cell": {"a": 5.593, "b": 8.612, "c": 4.277}, "sites": [["Mn", "4c", 0, 0.147, 0.25], ["Mn", "8g", 0.2479, 0.3882, 0.25], ["Co", "4c", 0, 0.6324, 0.25]], "relaxed_in": "r²SCAN", "starting_structure": "a calculated one from the Materials Project"}, "values": {"electron_phonon_coupling_lambda": null, "superconducting_temperature_K": null}, "ground_state": {"method": "r²SCAN", "program": "dft", "energy_above_hull_meV_per_atom": 64, "magnetic_order": "ferrimagnetic"}, "notes_on_the_results": {"notes": ["No value is given. The ground state has moments, which a run in PBEsol didn't keep, and this calculation is of the crystal without them.", "r²SCAN relaxes it to a rather different crystal. The run for the linear response has 3.1 times as many states at the Fermi level as the ground state's, so its coupling could be that of another state. Relaxed again, its volume is 20.5% smaller, its cell's proportions change by 12%, its atoms move by up to 0.30 Å and its space group becomes P6_3/mmc. The run's numbers follow all the same. They may be far off.", "The DFT code relaxed the crystal again in r²SCAN, where its volume is 20.5% smaller, its cell's proportions change by 12%, its atoms move by up to 0.30 Å and its space group becomes P6_3/mmc. Linear response gave its harmonic phonons and their coupling to the electrons, on a mesh that stands for a supercell 12 Å wide. The electrons' smearing of 0.4 eV, with which the phonons were calculated, can hide a weak charge-density wave. For the sums over the Fermi surface, the phonons and their coupling were interpolated onto a much denser mesh.", "Coupling: λ = 0.80, with 1.44 states per eV per atom at r²SCAN's Fermi level. The density of states is averaged over much less than 0.1 eV, and a mean over that range differs from it. The phonons that couple have a logarithmic mean of 26.2 meV and a root mean square of 28.2 meV, so λ⟨ω²⟩ = 640 meV². That product goes inversely as the mass of the atoms that move, so it weighs light atoms most, and compares the strength of scattering only between crystals of like masses. The highest phonon is 41.1 meV.", "Phonons under 27.1 meV give half of λ. By wavevector, the 41% of the zone that couples most strongly gives half. The three lowest of the 24 branches give 19%. By the atoms that move, Mn gives 0.60 and Co gives 0.20.", "Transition: the isotropic Eliashberg equations give 11.2 K with an assumed repulsion of μ* = 0.13 at the phonons' root mean square energy, 14.3 K with 0.10 and 8.4 K with 0.16. McMillan's formula gives 11.6 K, and Allen and Dynes's 12.0 K.", "The anisotropic equations, which let the gap vary over the Fermi surface as it can in a clean crystal, and follow the density of states away from the Fermi level, give 13.1 K. At a quarter of that temperature, the middle 90% of the states at the Fermi level have gaps of 1.77 to 2.72 meV, a spread of 47% of their mean.", "The coupling makes the electrons 1 + λ = 1.80 times as heavy, and with that their heat capacity over the temperature is γ = 24.40 mJ/(mol K²) per formula unit. The bands alone give a plasma energy of E = 5.2 eV and a Fermi speed of v = 0.27 × 10⁶ m/s, in the mean over directions. Without defects, the London penetration depth is then ħc√(1 + λ)/E = 51 nm. Mitrović's fit gives a superconducting gap of Δ = 1.77 meV for the isotropic transition, and so a coherence length of ħv/(πΔ(1 + λ)) = 17.7 nm.", "With an eighth of the points on the mesh for the Fermi surface, λ comes out within 1%, and the transition within 0.1 K. The full mesh's density of states is within 3% of the converged one. The phonons' own mesh wasn't refined. The phonons were calculated directly at none of the wavevectors that would double the primitive cell, so an instability there could be missed.", "The Fermi level lies on a narrow peak, where the density of states is 36% above its mean over about 0.2 eV either way. The smeared phonons don't feel that peak, and scattering would wash it out, so λ may be too high. Spin fluctuations are left out, and if they are strong here they would lower the transition, or remove it.", "The remaining notes are on the crystal's structure and ground state.", "The crystal's relaxation began in space group P6_3/mmc with 8 atoms in the primitive cell, and didn't keep that symmetry."]}, "run_times": {"this_property": ["r²SCAN single point (8 atoms, 90 k-points): 8 s on 4 vCPUs (Intel Xeon).", "r²SCAN relaxation, 3 runs (8 atoms): from 9 s (504 k-points, 4 steps) to 14 s (1,100 k-points, 4 steps) on 16 vCPUs, summing to 33 s.", "r²SCAN DFPT electron–phonon coupling with its ground state, Boltzmann resistivity and Eliashberg equations (8 atoms, 9×9×9 k-mesh, 3×3×3 q-mesh, 22×22×22 fine k- and q-mesh): 14 min on 60 vCPUs (Intel Xeon).", "Together these used 15 vCPU-hours."]}}